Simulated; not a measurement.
{"defect": "a regular O atom, as a place where a carrier may trap itself", "place": "2.5 Å into the amorphous InGaZn₄O₇ from interface 2, amorphous InGaZn₄O₇ over amorphous Al₂O₃", "stack": "amorphous Al₂O₃ on amorphous InGaZn₄O₇", "series": ["regular sites of one stack as traps, in a stack of amorphous Al₂O₃ on amorphous InGaZn₄O₇"], "model": "The clean cell has 273 atoms and is 11.0 × 11.0 Å in the plane. It repeats 14 Å of amorphous InGaZn₄O₇ and 11 Å of amorphous Al₂O₃, with no vacuum. The periodic stack has 14 Å of amorphous InGaZn₄O₇ and 11 Å of amorphous Al₂O₃, with two abrupt interfaces and no hydrogen. Both glasses were melted and quenched together, with walls to keep their cations from mixing, on the learned potential NEP89, and then annealed on the learned potential PET-MAD, while a restraint kept the layers from polarising along the normal. This one was chosen from 10 that r²SCAN relaxed, by their energies, gaps, built-in fields and odd coordinations. r²SCAN aged it by keeping whichever of 490 local disturbances lowered it, and relaxed its atoms and its period at a fixed area. The disorder of so small a cell leaves a built-in field of about 0.6 V/nm in the amorphous Al₂O₃, in r²SCAN. It is one model of many possible local structures.", "method": "Plane-wave PAW DFT in our DFT code, with waves that fade out about a cutoff of 510 eV and end at 561, the one k-point (¼, ¼, ¼) and 0.01 eV of Gaussian smearing. The meta-GGA r²SCAN and the screened hybrid HSE06 each relaxed all the atoms, at a fixed lattice. The learned potential PET-MAD, which knows no charge, relaxed 42 starts near this site and proposed 8 forms. Rough neutral single points, and then the relaxed states' orbitals, suggested which charges could be stable with the Fermi level between about -0.2 and 2.7 eV on HSE06's scale below. No charge past ±4 was tried, nor past ±2 in a cell that differs from the clean one only by an O atom or an added H. r²SCAN relaxed the likeliest forms, and some that were built by rule, with the charge +2, +1 or 0. In each charge that it held, it also relaxed any new form among the lowest two that another learned potential found from those forms and 32 or more distortions. That search had two rounds, whose starts and forms are counted together, repeats included. The second had more and other distortions, and handed up to twice as many forms to r²SCAN. HSE06 relaxed the lowest of them and further starts, with the charge +1 or 0. Each charge's lowest state was then solved again, in every functional, with a free spin and a search for lower electronic states. A charge counts only if it stays at the defect. Its periodic images are removed by this study's own solution of Komsa and Pasquarello's model, with a Gaussian charge and a fitted dipole between layers of calculated permittivity, lined up at the far atoms. As a check, HSE06 relaxed each state again in a cell of twice the area, without that search. A layer's band edges are calculated apart, in the same functional on a k-mesh, and lined up by the potential at its inner atoms. They are the bulk material's, and lack a thin layer's confinement, though a monolayer's are those of the lone sheet. A crystal's have r²SCAN's shift from spin–orbit coupling, which nothing else has, and a glass's lie in the tails of its bands. No energy has vibrations or temperature.", "known_errors": "Against 10 measured levels of dangling bonds at Si and SiC under SiO₂, HSE06 was 0.58 eV off on average (28% of the gap). That failed our check, as it did no better between like cases than predicting no change. On Si its +1/0 levels were on average 0.31 eV too low (28%), and its 0/−1 levels 0.13 eV too high (12%). On SiC those of a C adatom over a second-layer C, which may not be the measured centre, were 2.01 eV too high (62%). Against 46 measured levels of main-group defects in bulk crystals, placed in the middle of such stacks' channels, HSE06 gave a value for 43, and was 0.13 eV off on average (7% of the gap). That missed our marks, but beat predicting no change between like cases. Against 24 measured levels of transition metals placed likewise, HSE06 was 0.18 eV off on average (13% of the gap). That passed our check. Against 9 measured levels in insulators, which are less surely assigned, HSE06 gave a value for 7, and was 0.54 eV off on average (8% of the insulator's calculated gap), mostly too low. That missed our marks, but beat predicting no change between like cases. Against 36 measured valence offsets at insulators, HSE06 was 0.73 eV off on average (36% of their size), mostly too low. That missed our marks, but beat predicting no change between like cases. HSE06's isotropic hyperfine couplings were a median of 22% from 9 measured ones. That missed our marks, but beat predicting no change between like cases. A 4×4 k-mesh moved r²SCAN's formation energies of seven defects by up to 0.03 eV (about 1%) in a stack on Si that is 12 Å wide, and a Si vacancy's by 0.18 eV (about 5%) in one of 11 Å. The search for forms had one round unless the method says two, and it can miss a lower one, above all in a glass. After one round, a harder search put some charge over 0.1 eV lower in r²SCAN in 18 of 70 random defects, by 0.55 eV on average (19% of those formation energies) and up to 1.3. After two, a third round did so in 8 of 50 others, by 0.47 eV on average (23% of those formation energies) and up to 1.0. A state with fewer than two unpaired electrons had our DFT code's light search for lower electronic states, and its standard one lowered none of 180 such states. In 139 defects, VASP's r²SCAN levels on the same structures differed by 0.02 eV on average (0.8% of the first layer's HSE06 gap).", "notes": ["The clean stack has this site as it stands, so the formation energies are only those of charging or reshaping it.", "None of the other charges that were tried gave HSE06 a deep level in that range. This cell can't show a shallow level."], "conventions": "Edges, levels and orbitals count from each functional's own valence edge of amorphous InGaZn₄O₇, where that layer comes nearest to the defect. A formation energy has the Fermi level there. Atoms keep their numbers in the clean stack. The near atoms' places count from the defect's centre, with z across the layers. Each is at its periodic image nearest that, so a bond may cross the cell's edge. An IAO charge is an atom's charge in our DFT code's intrinsic atomic orbitals.", "the_site_in_the_clean_stack_in_HSE06": {"atoms": [{"atom": "O139", "bonds_angstrom": ["In 2.090", "In 2.122", "In 2.303"], "bond_angles_degrees": [85.3, 102.2, 155.2], "iao_charge": -0.94}]}, "band_edges_eV": {"HSE06": {"amorphous InGaZn₄O₇": {"valence": 0.0, "conduction": 2.47}, "amorphous Al₂O₃": {"valence": -0.17, "conduction": 5.26}}, "HISS": {"amorphous InGaZn₄O₇": {"valence": 0.0, "conduction": 3.4}, "amorphous Al₂O₃": {"valence": -0.27, "conduction": 6.24}}, "TASK": {"amorphous InGaZn₄O₇": {"valence": 0.0, "conduction": 2.25}, "amorphous Al₂O₃": {"valence": -0.36, "conduction": 5.76}}, "r²SCAN": {"amorphous InGaZn₄O₇": {"valence": 0.0, "conduction": 1.32}, "amorphous Al₂O₃": {"valence": -0.21, "conduction": 4.17}}}, "lowest held charges as the Fermi level rises through the gap of amorphous InGaZn₄O₇": {"HSE06": ["0"], "HISS": ["0"], "TASK": ["0"], "r²SCAN": ["0"]}, "charge_states": [{"charge": "0", "formation_energy_eV": {"HSE06": 0.0, "HISS": 0.0, "r²SCAN": 0.0}, "in_HSE06": {"net_spin_moment_mu_B": 0, "atoms": [{"atom": "O139", "bonds_angstrom": {"In21": 2.09, "In17": 2.123, "In20": 2.31}, "bond_angles_degrees": [85.2, 102.0, 155.1], "iao_charge": -0.94, "iao_charge_in_the_clean_stack": -0.94}], "largest_move_of_a_host_atom_angstrom": {"within 5 Å": 0.01, "beyond": 0.0}, "included_correction_for_periodic_images_eV": 0.0, "near_atoms_angstrom": {"O139": [0.0, 0.0, 0.0], "In21": [0.28, -1.76, 1.09], "In17": [-0.91, 1.86, -0.45], "In20": [-1.09, -0.76, -1.89], "Zn47": [1.83, 1.11, 0.98], "O240": [-0.1, 1.17, -2.38], "O120": [-0.89, -2.61, -0.49], "O108": [1.3, -0.29, 2.47], "O75": [0.87, 2.77, 0.39], "O226": [-2.65, 0.61, -1.13], "O67": [2.21, -2.11, -0.44], "Zn39": [1.85, 1.32, -2.13], "O131": [-1.08, -1.57, 2.73], "O89": [3.21, 1.01, -0.46], "Ga11": [-0.54, 0.27, 3.36], "O109": [0.41, -1.84, -2.95], "O260": [-1.71, 2.99, 1.08]}}, "change of HSE06's formation energy in a cell of twice the area, eV": 0.0}], "charges_tried_and_not_held": {"HSE06": {"+1": "the charge or a change of bonds went elsewhere in the stack"}, "r²SCAN": {"+2": "a hole lay in the stack's own filled states, wholly or in part", "+1": "a hole lay in the stack's own filled states, wholly or in part"}}, "run_times": ["r²SCAN relaxation in our DFT code, 8 runs (273 atoms): 41 to 767 s each on 16 vCPUs (AMD EPYC, Intel Xeon, Intel Xeon 6975P-C).", "search of the defect's forms with the learned potential PET-MAD, 2 runs (273 atoms): 265 to 307 s each on 16 vCPUs (AMD EPYC).", "r²SCAN single point with a search for lower states in our DFT code, 2 runs (273 atoms): 156 to 174 s each on 16 vCPUs (AMD EPYC).", "r²SCAN rough single points on the proposed forms in our DFT code (273 atoms): 156 s on 16 vCPUs (AMD EPYC).", "relaxations with a learned potential, and not DFT, 2 runs (273 atoms): 11 to 13 s each on one shared H100.", "HSE06 relaxation in our DFT code, 2 runs (273 atoms): 400 to 626 s each on 16 vCPUs (AMD EPYC, Intel Xeon Platinum 8488C).", "HSE06 single point with a search for lower states in our DFT code (273 atoms): 607 s on 32 vCPUs (AMD EPYC).", "HSE06 relaxation in our DFT code, 2 runs (273 to 546 atoms): 30 to 83 s each on one H100.", "HSE06 single point with a search for lower states in our DFT code (273 atoms): 38 s on one H100.", "HISS single point with a search for lower states in our DFT code (273 atoms): 58 s on one H100.", "HISS single point with a search for lower states in our DFT code (273 atoms): 625 s on 32 vCPUs (AMD EPYC).", "TASK single point with a search for lower states in our DFT code (273 atoms): 13 s on one H100.", "TASK single point with a search for lower states in our DFT code (273 atoms): 135 s on 16 vCPUs (AMD EPYC).", "HSE06 relaxation in our DFT code (546 atoms): 30 s on one H200."]}